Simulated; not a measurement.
{"material": "amorphous Si₉₃Ti₇ oxide", "family": "silicate glasses and oxynitrides", "design": {"base": "Si", "second": "Ti", "second_percent": 7, "third": null, "third_percent": 0, "fourth": null, "fourth_percent": 0, "nitrogen": 0}, "nominal_atomic_percent": {"O": 66.67, "Si": 31.0, "Ti": 2.33}, "method": "One cell of this glass, which learned potentials quenched from the melt and DFT then relaxed. One cell's values scatter about the glass's. Springs kept the hot anions from pairing. So fast a quench leaves more disorder than a real glass has, and the composition may really crystallise or unmix. VASP then calculated the cells in r²SCAN+rVV10 at one k-point, without spin. A cell counts as relaxed if no force is over 0.15 eV/Å. A learned potential proposes how the ions follow a strain or a field, and directions in which it slides are pinned. That can leave one cell's modulus a fifth too high. The moduli are Voigt's averages, an upper bound. Neighbours are counted within 1.32 times the cation's usual distance to its three nearest anions, and their means are over the cations. The mean bond length averages each kind of bond's median. The formation energy is from the elements' crystals and molecules, whose runs had their own cutoff and k-meshes, with no correction. The electrons' responses are plain r²SCAN's. The spectrum is of independent electrons on a finer mesh, with the empty bands raised by HSE06's shift. Tauc's line is fitted where α is 30,000 to 100,000 per cm, and no gap is given where it ends well below the cells' lowest transitions. The index is at 633 nm, from ε∞ in a finite field, with that spectrum's dispersion.", "check_against_measurements": {"summary": "Against measurements on dense films and bulk glasses of oxides and oxynitrides, this method's mean error, and its root-mean-square error in a change, were: density 1% low and 5% (45 cases); Young's modulus 18% low and 21% (29 cases); index 1% high and 3% (34 cases); dielectric constant κ 3% low and 37% (76 cases); Tauc gap 13% low and 23% (31 cases, and 1 with no value). Over amorphous materials of all sorts, they were 1% high and 2% for 50 bond lengths, and 1% high and 13% for 53 coordination numbers. No formation energy or thermal conductivity was compared.", "properties": {"density": {"bar": "met", "least_change_taken_as_resolved": "12%"}, "Young's modulus": {"bar": "missed, with an error in a change of 21% (23% among films), against a bar of 11% and 64% for predicting no change", "least_change_taken_as_resolved": "26%"}, "refractive index": {"bar": "missed, with an error in a change of 4.1% among films, against a bar of 3.5% and 19% for predicting no change", "least_change_taken_as_resolved": "7%"}, "dielectric constant κ": {"bar": "missed, with an error in a change of 37% (45% among films), against a bar of 15% and 90% for predicting no change", "least_change_taken_as_resolved": "57%"}, "Tauc gap": {"bar": "missed, with an error in a change of 23%, against a bar of 9% and 39% for predicting no change", "least_change_taken_as_resolved": "26%"}, "mean bond length": {"bar": "missed, with an error in a change of 2.7% among films, against a bar of 2% and 22% for predicting no change", "least_change_taken_as_resolved": "4%"}, "mean coordination number": {"bar": "missed, with an error in a change of 13% (15% among films), against a bar of 10% and 69% for predicting no change", "least_change_taken_as_resolved": "17%"}}}, "atoms_in_the_cell": {"O": 66, "Si": 31, "Ti": 2}, "density_g_per_cm3": 2.369, "youngs_modulus_gpa": 67.682, "mean_coordination": 4.03, "mean_bond_length_angstrom": 1.636, "formation_energy_ev_per_atom": -2.983, "static_dielectric_constant": 4.204, "refractive_index": 1.517, "bulk_modulus_gpa": 39.922, "shear_modulus_gpa": 27.797, "electronic_dielectric_constant": 2.271, "hse06_gap_between_levels_at_gamma_ev": 5.287, "failures": [], "structure_from_the_learned_potential": {"cubic_cell_side_angstrom": 11.26, "positions_angstrom": {"O": [[5.899, 0.585, 3.606], [9.773, 5.198, 10.339], [9.377, 7.044, 3.226], [3.795, 10.903, 4.429], [2.252, 2.519, 1.128], [5.958, 9.666, 5.233], [0.373, 5.833, 3.965], [1.004, 11.08, 8.147], [8.269, 4.932, 8.179], [3.922, 5.6, 10.909], [10.037, 10.018, 2.174], [8.113, 0.359, 2.532], [0.479, 3.81, 5.803], [10.088, 3.724, 3.651], [0.763, 9.708, 10.434], [8.805, 4.271, 5.723], [3.467, 0.477, 8.236], [6.023, 4.932, 1.241], [0.39, 7.772, 2.197], [5.38, 10.107, 9.205], [7.741, 5.057, 3.413], [1.442, 2.324, 7.862], [3.388, 2.143, 3.587], [8.411, 2.368, 7.537], [10.601, 5.448, 1.523], [10.488, 6.468, 8.188], [2.174, 8.176, 4.003], [5.492, 2.406, 8.298], [2.637, 6.066, 5.828], [5.291, 9.341, 2.756], [8.385, 9.632, 4.4], [4.811, 1.141, 10.412], [7.661, 8.836, 9.386], [10.326, 0.247, 4.007], [10.003, 8.94, 7.966], [8.19, 10.795, 7.641], [7.72, 8.427, 6.776], [1.374, 3.6, 3.301], [6.434, 3.853, 6.465], [7.732, 2.506, 4.029], [1.296, 10.31, 2.908], [10.101, 0.271, 9.552], [6.362, 3.367, 10.575], [7.347, 1.131, 9.807], [0.134, 1.096, 1.707], [10.599, 3.828, 8.236], [8.502, 3.878, 0.906], [2.444, 8.816, 1.2], [4.605, 7.048, 1.665], [1.64, 4.889, 7.916], [10.756, 7.458, 5.72], [11.039, 3.2, 0.25], [2.731, 7.838, 10.071], [7.11, 7.316, 4.605], [3.858, 3.991, 6.857], [5.386, 7.488, 9.719], [7.122, 7.417, 2.051], [2.261, 0.969, 5.898], [3.204, 10.397, 10.569], [1.278, 8.015, 7.186], [6.059, 9.039, 0.328], [6.527, 2.358, 1.721], [3.811, 6.2, 8.285], [1.088, 1.092, 10.511], [4.745, 1.821, 5.808], [3.609, 4.506, 2.121]], "Si": [[0.258, 4.195, 4.255], [11.199, 11.101, 2.66], [3.542, 1.181, 4.903], [9.075, 10.625, 3.357], [7.817, 6.677, 3.306], [7.056, 1.485, 2.966], [3.932, 6.782, 9.773], [7.953, 3.837, 7.021], [5.995, 2.029, 9.773], [5.751, 8.211, 1.691], [9.783, 5.148, 8.74], [4.191, 11.157, 9.575], [5.118, 2.998, 6.851], [0.822, 1.996, 0.561], [5.252, 10.4, 3.972], [2.721, 3.194, 2.531], [2.062, 0.873, 7.509], [0.714, 3.677, 7.415], [4.505, 5.494, 1.171], [1.623, 8.75, 2.592], [3.023, 5.324, 7.212], [6.142, 8.887, 9.971], [9.98, 4.403, 0.461], [8.56, 3.881, 4.18], [10.791, 6.532, 2.695], [6.898, 3.652, 0.813], [7.303, 8.772, 5.269], [0.401, 11.124, 9.668], [10.916, 7.764, 7.317], [2.241, 9.149, 10.886], [8.405, 9.231, 7.991]], "Ti": [[1.374, 7.322, 5.426], [8.668, 0.939, 8.626]]}}, "structure_relaxed_by_dft": {"cubic_cell_side_angstrom": 11.233, "positions_angstrom": {"O": [[5.895, 0.576, 3.626], [9.742, 5.204, 10.322], [9.359, 7.033, 3.228], [3.773, 10.865, 4.418], [2.258, 2.515, 1.115], [5.932, 9.63, 5.25], [0.379, 5.826, 3.965], [0.996, 11.025, 8.123], [8.219, 4.943, 8.166], [3.916, 5.569, 10.874], [10.024, 9.994, 2.163], [8.097, 0.359, 2.515], [0.476, 3.8, 5.795], [10.071, 3.709, 3.641], [0.747, 9.665, 10.418], [8.777, 4.302, 5.705], [3.448, 0.493, 8.214], [6.022, 4.93, 1.23], [0.405, 7.768, 2.211], [5.366, 10.09, 9.166], [7.724, 5.039, 3.381], [1.393, 2.301, 7.853], [3.392, 2.13, 3.569], [8.368, 2.376, 7.495], [10.59, 5.442, 1.523], [10.449, 6.466, 8.161], [2.209, 8.162, 4.004], [5.498, 2.385, 8.27], [2.62, 6.029, 5.811], [5.287, 9.318, 2.76], [8.347, 9.597, 4.375], [4.796, 1.143, 10.392], [7.652, 8.831, 9.366], [10.299, 0.234, 4.016], [9.995, 8.948, 7.95], [8.159, 10.782, 7.593], [7.73, 8.391, 6.761], [1.385, 3.596, 3.297], [6.395, 3.863, 6.437], [7.722, 2.495, 4.032], [1.309, 10.296, 2.916], [10.064, 0.254, 9.52], [6.371, 3.358, 10.542], [7.341, 1.11, 9.783], [0.139, 1.106, 1.719], [10.543, 3.826, 8.22], [8.497, 3.855, 0.912], [2.455, 8.8, 1.201], [4.594, 7.04, 1.649], [1.623, 4.874, 7.916], [10.737, 7.449, 5.703], [11.022, 3.197, 0.238], [2.718, 7.802, 10.047], [7.082, 7.283, 4.594], [3.817, 3.943, 6.856], [5.377, 7.473, 9.705], [7.114, 7.407, 2.035], [2.239, 0.974, 5.877], [3.19, 10.365, 10.532], [1.287, 8.004, 7.17], [6.048, 9.046, 0.327], [6.503, 2.357, 1.726], [3.809, 6.178, 8.254], [1.081, 1.072, 10.487], [4.736, 1.797, 5.794], [3.612, 4.5, 2.122]], "Si": [[0.265, 4.187, 4.248], [11.178, 11.078, 2.667], [3.528, 1.172, 4.888], [9.05, 10.592, 3.344], [7.798, 6.659, 3.291], [7.038, 1.48, 2.967], [3.928, 6.756, 9.744], [7.916, 3.854, 6.995], [5.992, 2.017, 9.75], [5.742, 8.202, 1.682], [9.737, 5.153, 8.722], [4.176, 11.136, 9.546], [5.101, 2.979, 6.831], [0.825, 1.989, 0.557], [5.238, 10.368, 3.982], [2.727, 3.185, 2.52], [2.038, 0.864, 7.488], [0.69, 3.667, 7.409], [4.501, 5.483, 1.164], [1.644, 8.739, 2.598], [3.008, 5.293, 7.199], [6.13, 8.878, 9.946], [9.965, 4.398, 0.461], [8.543, 3.876, 4.168], [10.772, 6.526, 2.694], [6.891, 3.643, 0.813], [7.278, 8.736, 5.264], [0.39, 11.078, 9.645], [10.897, 7.761, 7.301], [2.233, 9.116, 10.858], [8.394, 9.223, 7.972]], "Ti": [[1.381, 7.304, 5.41], [8.648, 0.948, 8.584]]}}, "run_times": ["melt and quench on the learned potential PET-MAD-S 1.6 (with VASP's single points, to correct its pressure), 6 runs (99 to 102 atoms): 4,328 to 8,093 s each on 4 vCPUs (AMD EPYC).", "r²SCAN+rVV10 relaxation in VASP, 6 runs (99 to 102 atoms): 255 to 990 s each on 16 vCPUs (AMD EPYC, Intel Xeon).", "r²SCAN response to a field in VASP, 4 runs (99 to 102 atoms): 1,385 to 2,159 s each on 16 vCPUs (AMD EPYC).", "r²SCAN+rVV10 force constants in VASP, 4 runs (99 to 102 atoms): 479 to 1,034 s each on 16 vCPUs (AMD EPYC, Intel Xeon).", "r²SCAN+rVV10 elastic constants in VASP, 6 runs (99 to 102 atoms): 635 to 1,922 s each on 16 vCPUs (AMD EPYC, Intel Xeon).", "HSE06 levels in VASP, 4 runs (99 to 102 atoms): 116 to 192 s each on 16 vCPUs (AMD EPYC, Intel Xeon).", "r²SCAN optical spectrum in VASP, 4 runs (99 to 102 atoms): 381 to 863 s each on 16 vCPUs (AMD EPYC, Intel Xeon).", "r²SCAN response to a field in VASP (again, by damped steps, as the Born charges had missed their sum rule), 3 runs (99 to 102 atoms): 1,153 to 2,859 s each on 16 vCPUs (AMD EPYC, Intel Xeon)."]}